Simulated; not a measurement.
{"formula": "VMnFeSi", "space_group": "F-43m", "property": "relaxed structure and formation energy", "method": {"name": "r²SCAN", "program": "dft", "known_error": "On alloys and other crystals with few anions or none in our tests, it missed measured formation enthalpies by 0.05 eV per atom and volumes by 1.5% on average. Its competing phases and elements may have used one too. Put on one zero, their energies agreed within 0.13 meV per atom in nine of ten, but about one magnetic run in fifty ended in another state."}, "notes": ["A learned potential took the relaxation's first steps, and DFT finished it. No distortion of lower symmetry was looked for, except any that an order of spins or orbitals brings, so the crystal may be unstable against one.", "The hull is built from a list of measured and predicted phases of these elements, in the same method. Most of those were relaxed by a learned potential and then loosely by DFT, which in a few left the potential's cell as it was.", "In our tests the cohesive energies of 22 transition metals missed by 0.4 eV per atom on average, and a compound carries its elements' errors in proportion.", "Our list of phases has no other structure of this formula, so none was compared.", "r²SCAN puts the magnetic metals Cr, Fe and Co too low in energy beside many of their compounds, so one that has been made can seem unstable, most of all where that element is among its competing phases. In our tests, the formation energies of CoSb, Co₂P, Zr₂Co, HfCo₂, FeGe, FeSi and Cr₃Si lay about 0.1 to 0.2 eV per atom above measured ones, but those of Pt's alloys with Cr or Fe (CrPt₃, FePt, FePt₃ and Fe₃Pt) lay about as far below."], "caution": "Some of these results are doubtful; see the notes after them.", "structure": {"cell": {"a": 5.581}, "sites": [["V", "4a", 0, 0, 0], ["Mn", "4c", 0.25, 0.25, 0.25], ["Fe", "4d", 0.75, 0.75, 0.75], ["Si", "4b", 0.5, 0.5, 0.5]], "relaxed_in": "r²SCAN", "before_relaxation": {"source": "a calculated one from the Open Quantum Materials Database", "space_group": "F-43m", "cell": {"a": 5.609}, "sites": [["V", "4a", 0, 0, 0], ["Mn", "4c", 0.25, 0.25, 0.25], ["Fe", "4d", 0.75, 0.75, 0.75], ["Si", "4b", 0.5, 0.5, 0.5]]}}, "values": {"formation_energy_eV_per_atom": -0.411, "energy_above_hull_meV_per_atom": 0, "cohesive_energy_eV_per_atom": 4.72, "band_gap_eV": 0.0, "states_at_fermi_level_per_eV_per_atom": 0.07, "unenhanced_sommerfeld_coefficient_mJ_per_K2_per_mol_of_atoms": 0.15, "density_g_per_cm3": 7.25, "volume_Å3_per_atom": 10.86, "magnetic_order": "none", "dimensions_of_bonding": 3, "is_polar": false, "nearest_neighbours_Å": {"Mn–Si": 2.42, "V–Fe": 2.42, "V–Mn": 2.42}, "neighbours": {"V": "4 Mn at 2.42 Å, 4 Fe at 2.42 Å and 6 Si at 2.79 Å", "Mn": "4 V at 2.42 Å, 4 Si at 2.42 Å and 6 Fe at 2.79 Å", "Fe": "4 V at 2.42 Å, 4 Si at 2.42 Å and 6 Mn at 2.79 Å", "Si": "4 Mn at 2.42 Å, 4 Fe at 2.42 Å and 6 V at 2.79 Å"}, "shortest_distances_of_other_pairs_Å": {"V–V": 3.95, "Mn–Mn": 3.95, "Fe–Fe": 3.95, "Si–Si": 3.95}, "lowest_mixture_of_other_formulas": [{"formula": "Fe2VSi", "space_group": "Fm-3m", "share_of_atoms": 0.5, "formation_energy_eV_per_atom": -0.363, "structure_is_from": "the Materials Project"}, {"formula": "Mn2VSi", "space_group": "Fm-3m", "share_of_atoms": 0.5, "formation_energy_eV_per_atom": -0.402, "structure_is_from": "the Materials Project"}], "energy_above_that_mixture_meV_per_atom": -29}, "notes_on_the_results": {"notes": ["The states at the Fermi level are averaged over about 0.1 eV. Its bands overlap so little that this average may be what gives it most of them, so they and the Sommerfeld coefficient are only rough.", "The formation energy is relative to bcc V, antiferromagnetic δ-Mn (lower in r²SCAN than its usual form), ferromagnetic bcc Fe and diamond Si.", "The relaxed crystal is itself among the listed phases, one from OQMD.", "No lower state came from starting with parallel or opposed spins.", "It has no gap, as the valence and conduction bands overlap, by at least 0.14 eV.", "Its bands, in r²SCAN, touch or overlap only slightly, and that functional can close a real gap."]}, "run_times": {"relaxation_and_ground_state": ["The learned potential PET-OMat, first guess at the structure, which DFT may not use (4 atoms): 8 s on 4 vCPUs (AMD EPYC).", "r²SCAN single point, 16 runs: from 6 s (4 atoms, 6×6×6 k-mesh, spin-polarised) to 50 s (16 atoms, 256 k-points, spin-polarised, light settings) on 4 vCPUs (AMD EPYC), summing to 5.3 min.", "r²SCAN relaxation, 2 runs (4 atoms): 8 s (1,024 k-points, 5 steps) and 17 s (17×17×17 k-mesh, 4 steps) on 4 vCPUs (AMD EPYC).", "r²SCAN single point, 2 runs (4 atoms, spin-polarised, light settings): 11 s (9×9×9 k-mesh) and 15 s (864 k-points) on 4 vCPUs (AMD EPYC).", "r²SCAN single point with band energies, 3 runs (4 atoms, 1,024 k-points): from 6 s (bands at 5 k-points) to 17 s (bands at 516 k-points) on 4 vCPUs (AMD EPYC), summing to 33 s.", "Together these used 27 vCPU-minutes."]}}